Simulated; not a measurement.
{"material": "amorphous Ga₀.₉Ti₀.₁O₁.₁₃N₀.₂₈ on GaAs", "family": "amorphous insulators on silicon, germanium and other cubic channels", "design": {"channel": "GaAs", "host": "Ga", "guest": "Ti", "share": 0.1, "nitrogen": 0.2}, "what": "one cell of amorphous Ga₀.₉Ti₀.₁O₁.₁₃N₀.₂₈", "formula": "Ga46Ti5N14O58", "method": "Quenched from the melt with the learned potential PET-MAD, which also gave the vibrations, and relaxed with its cell in r²SCAN (our DFT code). The gap with vibrations is from one snapshot, so its difference from the gap at rest is noisy. A gap is at Γ. It passes over one filled level for every 20 anions, and up to as many empty ones that are spread over fewer than ten atoms. The optical permittivity is from r²SCAN in VASP.", "check_against_measurements": {"summary": "This method failed its check, against internal photoemission from one group on 12 channels and photoemission from seven groups on silicon. Between channels, a change in the insulator's conduction edge over the channel's valence edge was 0.68 eV off (root mean square), where 0.5 was allowed and predicting no change gives 0.70. A change of insulator was 0.69 eV off for electrons, against 0.64, and 0.87 for holes, against 0.92. Without silica, both were about twice as far off as predicting no change. Against internal photoemission, the conduction edges of insulators other than silica lay 0.5 eV too low on silicon, on average, and 0.5 eV too high on germanium. Barriers for holes were 0.7 eV too high on average, and Al₂O₃'s and HfO₂'s on silicon 0.9 to 2.3 eV too high. Nine of the alloy channels weren't compared, SiGe among them. The channel's gap, which the barrier for electrons subtracts, is unchecked, as are the density, the permittivity and the bonds.", "properties": {}}, "caveats": ["By our own rule, a cell is partly crystallised if its cations' strongest Bragg peak is over half a perfect crystal's. Glassy ones have 0.15 to 0.4 of it, and some lie between.", "The hybrid's gaps of these glasses can miss those of real films by about 2 eV either way. Silica's is 9.9 eV against a measured 8.9 (Afanas'ev and Stesmans, 2000)."], "quench_ps": 15.0, "partly_crystallised": false, "density_g_cm3": 4.828, "optical_permittivity_zz": 3.991, "gap_ev": {"r2scan": 2.266, "hse06": 3.205, "dielectric_dependent_pbe0": 3.942, "dielectric_dependent_pbe0_with_vibrations": 3.679}, "cations": {"Ga": {"anions_around": 4.261, "median_bond_angstrom": 1.895}, "Ti": {"anions_around": 5.0, "median_bond_angstrom": 1.908}}, "largest_force_left_ev_angstrom": 0.038, "structure_from_learned_potential": {"lattice_angstrom": [[11.613, 0.0, 0.0], [0.0, 11.613, 0.0], [0.0, 0.0, 11.613]], "sites_fractional": [["Ga", 0.9373, 0.1322, 0.0894], ["O", 0.3213, 0.2654, 0.5556], ["O", 0.312, 0.1383, 0.8057], ["O", 0.0806, 0.1849, 0.061], ["Ga", 0.8673, 0.1965, 0.3275], ["Ga", 0.7793, 0.4797, 0.3622], ["O", 0.7493, 0.2566, 0.8702], ["Ga", 0.4785, 0.2137, 0.1347], ["Ga", 0.5206, 0.4203, 0.2537], ["Ga", 0.9844, 0.9892, 0.8692], ["Ga", 0.4553, 0.8293, 0.4115], ["O", 0.0267, 0.9476, 0.4852], ["O", 0.5546, 0.9626, 0.444], ["O", 0.3999, 0.3571, 0.1653], ["O", 0.8853, 0.2308, 0.4816], ["Ga", 0.6021, 0.6427, 0.7699], ["Ga", 0.4609, 0.7173, 0.2106], ["O", 0.6651, 0.4229, 0.0393], ["Ga", 0.159, 0.6266, 0.5777], ["Ga", 0.2115, 0.3878, 0.9147], ["N", 0.6839, 0.0368, 0.8461], ["Ga", 0.9447, 0.6342, 0.4595], ["O", 0.656, 0.9951, 0.0796], ["O", 0.1417, 0.995, 0.9305], ["O", 0.7958, 0.6303, 0.0962], ["O", 0.4369, 0.4345, 0.3859], ["O", 0.6559, 0.6312, 0.9192], ["Ti", 0.232, 0.1055, 0.0063], ["O", 0.0575, 0.5652, 0.7008], ["O", 0.6507, 0.5063, 0.2469], ["Ti", 0.162, 0.7001, 0.2964], ["O", 0.6495, 0.8095, 0.7305], ["O", 0.107, 0.2981, 0.5833], ["Ga", 0.7793, 0.7408, 0.6366], ["O", 0.4619, 0.7912, 0.5679], ["O", 0.55, 0.207, 0.4682], ["O", 0.7276, 0.128, 0.3658], ["N", 0.314, 0.3911, 0.7874], ["O", 0.503, 0.0125, 0.6651], ["Ga", 0.061, 0.8601, 0.6144], ["Ga", 0.5882, 0.8931, 0.5876], ["N", 0.0455, 0.8584, 0.7821], ["N", 0.5677, 0.7593, 0.3185], ["Ga", 0.6557, 0.8831, 0.8768], ["Ga", 0.5703, 0.0886, 0.3515], ["Ga", 0.4225, 0.7036, 0.9517], ["Ti", 0.2477, 0.4121, 0.1724], ["Ga", 0.8176, 0.6577, 0.9368], ["Ga", 0.3514, 0.7674, 0.6798], ["Ga", 0.8984, 0.6886, 0.2057], ["O", 0.1625, 0.3121, 0.247], ["O", 0.3731, 0.0427, 0.0069], ["O", 0.1221, 0.8671, 0.3052], ["N", 0.8451, 0.8512, 0.2419], ["O", 0.7898, 0.1986, 0.0858], ["Ga", 0.1208, 0.1606, 0.2365], ["O", 0.6983, 0.3929, 0.4822], ["O", 0.9385, 0.7391, 0.587], ["Ga", 0.7297, 0.3324, 0.1527], ["Ga", 0.8417, 0.203, 0.7533], ["O", 0.9071, 0.9983, 0.0115], ["N", 0.4738, 0.0784, 0.2208], ["O", 0.3286, 0.8911, 0.7824], ["O", 0.2223, 0.0592, 0.1653], ["Ga", 0.1844, 0.9526, 0.4379], ["Ga", 0.9722, 0.9362, 0.313], ["O", 0.7821, 0.8199, 0.9595], ["Ga", 0.6365, 0.58, 0.0825], ["Ga", 0.793, 0.908, 0.0929], ["N", 0.0593, 0.6732, 0.172], ["O", 0.9583, 0.1069, 0.7734], ["O", 0.2445, 0.7325, 0.953], ["O", 0.7262, 0.1742, 0.6428], ["Ga", 0.2363, 0.3757, 0.6395], ["O", 0.672, 0.6198, 0.6186], ["Ga", 0.4961, 0.9533, 0.0702], ["O", 0.9126, 0.4785, 0.4809], ["Ga", 0.1955, 0.8591, 0.8636], ["Ga", 0.7116, 0.4072, 0.8897], ["N", 0.8247, 0.641, 0.351], ["Ga", 0.6062, 0.1144, 0.7322], ["Ti", 0.9691, 0.4637, 0.8036], ["O", 0.5134, 0.2412, 0.7513], ["O", 0.332, 0.9314, 0.3868], ["Ga", 0.7127, 0.2268, 0.4952], ["O", 0.4942, 0.4389, 0.6054], ["Ga", 0.3467, 0.0265, 0.6996], ["Ga", 0.1241, 0.6417, 0.0277], ["O", 0.2453, 0.5291, 0.2711], ["Ga", 0.9975, 0.7034, 0.7725], ["N", 0.4334, 0.6549, 0.7821], ["Ga", 0.3957, 0.5129, 0.7101], ["O", 0.2838, 0.2662, 0.9922], ["O", 0.393, 0.8572, 0.1563], ["O", 0.3412, 0.6989, 0.3468], ["O", 0.1973, 0.4928, 0.0348], ["Ga", 0.651, 0.4643, 0.6144], ["O", 0.1759, 0.1115, 0.3845], ["O", 0.5974, 0.2809, 0.2259], ["Ga", 0.6828, 0.1351, 0.9725], ["O", 0.6293, 0.4657, 0.7718], ["O", 0.5312, 0.2153, 0.9844], ["O", 0.0663, 0.3679, 0.8635], ["N", 0.9675, 0.0961, 0.2532], ["Ga", 0.3413, 0.9874, 0.2392], ["O", 0.8949, 0.356, 0.7015], ["O", 0.8501, 0.485, 0.902], ["N", 0.0994, 0.6414, 0.4255], ["Ga", 0.3279, 0.5488, 0.4128], ["O", 0.2274, 0.0336, 0.5922], ["O", 0.5155, 0.8417, 0.9503], ["Ga", 0.9575, 0.3488, 0.5528], ["O", 0.7268, 0.8335, 0.5164], ["Ti", 0.4086, 0.2468, 0.8584], ["O", 0.0071, 0.6332, 0.9187], ["Ga", 0.1947, 0.1746, 0.5238], ["O", 0.8415, 0.6786, 0.7747], ["Ga", 0.7205, 0.7758, 0.3575], ["Ga", 0.4568, 0.3245, 0.5029], ["N", 0.2818, 0.5214, 0.5721], ["O", 0.835, 0.3502, 0.2714], ["N", 0.4761, 0.62, 0.0856], ["N", 0.2032, 0.7749, 0.6112]]}, "structure_after_r2scan": {"lattice_angstrom": [[11.503, 0.272, -0.047], [0.272, 11.806, 0.357], [-0.047, 0.357, 11.593]], "sites_fractional": [["Ga", 0.9257, 0.1234, 0.0871], ["O", 0.3303, 0.2745, 0.5431], ["O", 0.3041, 0.1396, 0.7925], ["O", 0.0687, 0.1697, 0.0463], ["Ga", 0.873, 0.1934, 0.3314], ["Ga", 0.7817, 0.4801, 0.3577], ["O", 0.7511, 0.2526, 0.8764], ["Ga", 0.4673, 0.2296, 0.1396], ["Ga", 0.5058, 0.4501, 0.2276], ["Ga", 0.9834, 0.9823, 0.8729], ["Ga", 0.4655, 0.8434, 0.4139], ["O", 0.0273, 0.9484, 0.4834], ["O", 0.5526, 0.9718, 0.4446], ["O", 0.381, 0.3706, 0.1577], ["O", 0.894, 0.2239, 0.4843], ["Ga", 0.609, 0.636, 0.7734], ["Ga", 0.4624, 0.7188, 0.2177], ["O", 0.6782, 0.4256, 0.042], ["Ga", 0.162, 0.6259, 0.5865], ["Ga", 0.2117, 0.3894, 0.9162], ["N", 0.667, 0.0357, 0.8557], ["Ga", 0.951, 0.6277, 0.4595], ["O", 0.6387, 0.9894, 0.0852], ["O", 0.1422, 0.9824, 0.9314], ["O", 0.8087, 0.6275, 0.1007], ["O", 0.4431, 0.45, 0.3757], ["O", 0.6666, 0.63, 0.9228], ["Ti", 0.2214, 0.1007, 0.9991], ["O", 0.0583, 0.5652, 0.7118], ["O", 0.6537, 0.5106, 0.2474], ["Ti", 0.1621, 0.718, 0.2989], ["O", 0.6506, 0.811, 0.7288], ["O", 0.117, 0.2929, 0.5847], ["Ga", 0.7836, 0.7394, 0.635], ["O", 0.4614, 0.8014, 0.5716], ["O", 0.5579, 0.2158, 0.4785], ["O", 0.729, 0.137, 0.3703], ["N", 0.318, 0.3881, 0.7902], ["O", 0.5048, 0.0163, 0.664], ["Ga", 0.057, 0.8538, 0.6126], ["Ga", 0.588, 0.8973, 0.5905], ["N", 0.0407, 0.8578, 0.7807], ["N", 0.5663, 0.7578, 0.3277], ["Ga", 0.6547, 0.8795, 0.8703], ["Ga", 0.5673, 0.1077, 0.3612], ["Ga", 0.4246, 0.6894, 0.9532], ["Ti", 0.226, 0.4124, 0.178], ["Ga", 0.8279, 0.6635, 0.9414], ["Ga", 0.3554, 0.7654, 0.6844], ["Ga", 0.9018, 0.6918, 0.2092], ["O", 0.1348, 0.305, 0.2254], ["O", 0.3744, 0.0457, 0.9941], ["O", 0.1171, 0.8761, 0.3026], ["N", 0.841, 0.8511, 0.2441], ["O", 0.774, 0.1877, 0.0944], ["Ga", 0.1165, 0.154, 0.2251], ["O", 0.7103, 0.3967, 0.4881], ["O", 0.9409, 0.7354, 0.5816], ["Ga", 0.7239, 0.3229, 0.1603], ["Ga", 0.8402, 0.203, 0.7575], ["O", 0.8994, 0.9939, 0.0131], ["N", 0.4577, 0.1083, 0.2441], ["O", 0.3305, 0.8882, 0.7806], ["O", 0.2243, 0.0559, 0.1594], ["Ga", 0.1828, 0.9646, 0.4329], ["Ga", 0.9643, 0.9356, 0.3118], ["O", 0.7778, 0.8198, 0.965], ["Ga", 0.6533, 0.5787, 0.0875], ["Ga", 0.7835, 0.9078, 0.0925], ["N", 0.0641, 0.6831, 0.1766], ["O", 0.9596, 0.1059, 0.7788], ["O", 0.2502, 0.7273, 0.9557], ["O", 0.7286, 0.1734, 0.6477], ["Ga", 0.2443, 0.3689, 0.6408], ["O", 0.6816, 0.6195, 0.6236], ["Ga", 0.4908, 0.9409, 0.0434], ["O", 0.9302, 0.4719, 0.4725], ["Ga", 0.1951, 0.8544, 0.8566], ["Ga", 0.7242, 0.4041, 0.8954], ["N", 0.8264, 0.6389, 0.3526], ["Ga", 0.6029, 0.1158, 0.7283], ["Ti", 0.9679, 0.45, 0.788], ["O", 0.5096, 0.2404, 0.7535], ["O", 0.3259, 0.9197, 0.3767], ["Ga", 0.7206, 0.2318, 0.4979], ["O", 0.503, 0.4415, 0.6035], ["Ga", 0.3476, 0.0259, 0.6996], ["Ga", 0.1266, 0.6464, 0.0348], ["O", 0.2212, 0.5052, 0.2894], ["Ga", 0.0036, 0.7019, 0.7806], ["N", 0.4386, 0.6445, 0.7844], ["Ga", 0.4015, 0.5071, 0.7105], ["O", 0.2764, 0.2556, 0.9878], ["O", 0.4039, 0.8653, 0.1563], ["O", 0.3307, 0.6862, 0.3235], ["O", 0.1888, 0.4931, 0.031], ["Ga", 0.659, 0.4672, 0.6166], ["O", 0.1752, 0.1197, 0.3785], ["O", 0.5818, 0.3017, 0.224], ["Ga", 0.6688, 0.1339, 0.9767], ["O", 0.6358, 0.4655, 0.7759], ["O", 0.5237, 0.2219, 0.9898], ["O", 0.0733, 0.3583, 0.8535], ["N", 0.9648, 0.0925, 0.2506], ["Ga", 0.3553, 0.9953, 0.2355], ["O", 0.8921, 0.3499, 0.6939], ["O", 0.8627, 0.48, 0.8952], ["N", 0.1058, 0.6538, 0.4321], ["Ga", 0.3157, 0.544, 0.4101], ["O", 0.2392, 0.0357, 0.5797], ["O", 0.5149, 0.8249, 0.9435], ["Ga", 0.9647, 0.3382, 0.5485], ["O", 0.7253, 0.8337, 0.5128], ["Ti", 0.4017, 0.2352, 0.8588], ["O", 0.0019, 0.6544, 0.9358], ["Ga", 0.2106, 0.1811, 0.5129], ["O", 0.8457, 0.6874, 0.7785], ["Ga", 0.7217, 0.7758, 0.3595], ["Ga", 0.4662, 0.3396, 0.4955], ["N", 0.2839, 0.517, 0.5742], ["O", 0.8336, 0.3457, 0.2728], ["N", 0.4848, 0.6123, 0.1017], ["N", 0.2005, 0.7648, 0.6334]]}, "run_times": ["r²SCAN and HSE06 on the channel's crystal in our DFT code (8 atoms): 46 s on 16 vCPUs (Intel Xeon).", "melt, quench and vibrations of the glass with PET-MAD, 6 runs (123 atoms): 1,016 to 3,246 s each on 4 vCPUs (AMD EPYC, Intel Xeon).", "r²SCAN relaxation of the glass in our DFT code, 6 runs (123 atoms): 162 to 761 s each on 16 vCPUs (AMD EPYC, Intel Xeon).", "levels of the glass in our DFT code, once with HSE06 and twice with dielectric-dependent PBE0, 6 runs (123 atoms): 412 to 1,396 s each on 16 vCPUs (AMD EPYC, Intel Xeon).", "melt and quench of the insulator on the channel with PET-MAD, 10 runs (258 atoms): 1,329 to 2,389 s each on 16 vCPUs (AMD EPYC).", "r²SCAN relaxation of the stack in our DFT code, 10 runs (258 atoms): 232 to 903 s each on 16 vCPUs (AMD EPYC, Intel Xeon)."]}